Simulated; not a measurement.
{"material": "amorphous Al₅₂B₃₉Si₉ oxynitride with 43% N", "family": "silicate glasses and oxynitrides", "design": {"base": "Al", "second": "B", "second_percent": 39, "third": "Si", "third_percent": 9, "fourth": null, "fourth_percent": 0, "nitrogen": 43}, "nominal_atomic_percent": {"Al": 22.89, "B": 17.17, "N": 24.07, "O": 31.91, "Si": 3.96}, "method": "One cell of this glass, which learned potentials quenched from the melt and DFT then relaxed. One cell's values scatter about the glass's. Springs kept the hot anions from pairing. So fast a quench leaves more disorder than a real glass has, and the composition may really crystallise or unmix. VASP then calculated the cells in r²SCAN+rVV10 at one k-point, without spin. A cell counts as relaxed if no force is over 0.15 eV/Å. A learned potential proposes how the ions follow a strain or a field, and directions in which it slides are pinned. That can leave one cell's modulus a fifth too high. The moduli are Voigt's averages, an upper bound. Neighbours are counted within 1.32 times the cation's usual distance to its three nearest anions, and their means are over the cations. The mean bond length averages each kind of bond's median. The formation energy is from the elements' crystals and molecules, whose runs had their own cutoff and k-meshes, with no correction. The electrons' responses are plain r²SCAN's. The spectrum is of independent electrons on a finer mesh, with the empty bands raised by HSE06's shift. Tauc's line is fitted where α is 30,000 to 200,000 per cm, and no gap is given where it ends well below the cells' lowest transitions. The index is at 633 nm, from ε∞ in a finite field, with that spectrum's dispersion.", "check_against_measurements": {"summary": "Against measurements on dense films and bulk glasses of oxides and oxynitrides, this method's mean error, and its root-mean-square error in a change, were: density 1% low and 5% (45 cases); Young's modulus 18% low and 21% (29 cases); index 1% high and 3% (34 cases); dielectric constant κ 3% low and 37% (76 cases); Tauc gap 13% low and 23% (31 cases, and 1 with no value). Over amorphous materials of all sorts, they were 1% high and 2% for 50 bond lengths, and 1% high and 13% for 53 coordination numbers. No formation energy or thermal conductivity was compared.", "properties": {"density": {"bar": "met", "least_change_taken_as_resolved": "12%"}, "Young's modulus": {"bar": "missed, with an error in a change of 21% (23% among films), against a bar of 11% and 64% for predicting no change", "least_change_taken_as_resolved": "26%"}, "refractive index": {"bar": "missed, with an error in a change of 4.1% among films, against a bar of 3.5% and 19% for predicting no change", "least_change_taken_as_resolved": "7%"}, "dielectric constant κ": {"bar": "missed, with an error in a change of 37% (45% among films), against a bar of 15% and 90% for predicting no change", "least_change_taken_as_resolved": "45%"}, "Tauc gap": {"bar": "missed, with an error in a change of 23%, against a bar of 9% and 39% for predicting no change", "least_change_taken_as_resolved": "26%"}, "mean bond length": {"bar": "missed, with an error in a change of 2.7% among films, against a bar of 2% and 22% for predicting no change", "least_change_taken_as_resolved": "4%"}, "mean coordination number": {"bar": "missed, with an error in a change of 13% (15% among films), against a bar of 10% and 69% for predicting no change", "least_change_taken_as_resolved": "17%"}}}, "caution": "Some of these results are doubtful; see the notes after them.", "atoms_in_the_cell": {"Al": 23, "B": 18, "N": 25, "O": 32, "Si": 4}, "density_g_per_cm3": 2.688, "youngs_modulus_gpa": 124.058, "mean_coordination": 3.689, "mean_bond_length_angstrom": 1.692, "formation_energy_ev_per_atom": -2.065, "static_dielectric_constant": 7.581, "refractive_index": 1.779, "tauc_gap_ev": 4.971, "bulk_modulus_gpa": 98.537, "shear_modulus_gpa": 48.078, "electronic_dielectric_constant": 3.095, "hse06_gap_between_levels_at_gamma_ev": 4.57, "failures": [], "structure_from_the_learned_potential": {"cubic_cell_side_angstrom": 10.352, "positions_angstrom": {"Al": [[5.401, 1.578, 8.939], [6.666, 5.869, 0.576], [4.516, 6.001, 8.576], [1.592, 5.294, 6.764], [1.141, 9.551, 3.626], [3.992, 0.446, 3.422], [6.236, 0.296, 5.958], [9.401, 6.607, 7.624], [9.488, 1.436, 2.399], [6.857, 7.898, 3.278], [6.019, 2.806, 4.229], [0.751, 6.353, 10.249], [1.363, 2.83, 5.841], [7.052, 2.964, 1.467], [4.105, 2.844, 1.675], [5.199, 5.369, 2.866], [8.885, 4.441, 9.704], [2.743, 5.184, 3.793], [7.77, 0.274, 10.21], [3.306, 9.171, 6.153], [0.047, 1.4, 9.868], [6.471, 4.213, 7.235], [9.218, 4.745, 2.324]], "B": [[1.556, 9.973, 8.205], [8.106, 2.412, 8.388], [2.484, 5.229, 1.534], [1.576, 3.765, 9.862], [3.562, 3.707, 8.289], [9.432, 8.826, 2.69], [2.694, 8.121, 8.905], [6.487, 0.191, 3.351], [9.55, 9.315, 8.575], [2.771, 1.578, 9.267], [5.321, 3.775, 9.766], [9.353, 1.444, 6.483], [0.685, 6.877, 2.328], [0.006, 3.101, 8.13], [7.649, 8.004, 9.284], [4.103, 1.492, 5.722], [6.117, 9.566, 8.638], [1.866, 1.097, 1.746]], "N": [[0.335, 8.178, 2.703], [5.654, 10.291, 7.671], [7.766, 3.769, 8.422], [5.268, 5.142, 9.997], [2.651, 9.193, 7.911], [1.869, 4.938, 0.263], [6.635, 6.691, 4.677], [4.999, 3.315, 8.274], [6.799, 9.146, 9.74], [5.526, 2.665, 0.375], [7.97, 4.529, 0.945], [4.271, 0.134, 5.262], [0.686, 6.856, 6.812], [3.622, 4.558, 2.189], [1.928, 6.19, 2.514], [2.616, 3.012, 9.095], [9.423, 1.971, 7.891], [8.755, 8.21, 8.39], [9.573, 10.203, 3.413], [1.711, 9.071, 5.261], [8.185, 0.748, 6.014], [0.159, 3.259, 9.638], [6.974, 9.567, 4.343], [2.308, 0.268, 2.78], [0.659, 3.83, 7.19]], "O": [[2.99, 2.161, 6.061], [2.633, 2.032, 1.129], [8.187, 1.456, 1.091], [0.508, 1.051, 1.238], [4.359, 5.595, 4.495], [6.969, 1.511, 3.352], [9.84, 5.817, 9.155], [8.32, 5.767, 6.574], [4.453, 2.185, 3.313], [10.123, 6.164, 1.481], [5.444, 10.115, 2.588], [3.862, 0.88, 9.343], [6.898, 4.06, 5.425], [4.296, 7.752, 5.975], [6.263, 3.954, 2.87], [5.557, 5.795, 7.058], [8.233, 8.347, 2.275], [7.259, 1.455, 8.957], [0.116, 1.598, 5.684], [3.185, 4.98, 7.771], [9.369, 8.636, 5.549], [1.529, 0.776, 9.024], [0.284, 9.562, 7.689], [6.047, 6.708, 2.063], [3.874, 7.481, 9.04], [9.419, 10.219, 9.643], [1.906, 4.478, 5.124], [5.438, 2.061, 5.793], [7.346, 6.763, 9.63], [8.843, 5.423, 3.883], [1.569, 7.788, 9.663], [9.65, 3.103, 2.718]], "Si": [[8.609, 9.94, 4.856], [5.228, 6.555, 5.594], [7.804, 5.498, 5.079], [0.53, 8.367, 6.15]]}}, "structure_relaxed_by_dft": {"cubic_cell_side_angstrom": 10.34, "positions_angstrom": {"Al": [[5.371, 1.55, 8.95], [6.608, 5.877, 0.541], [4.498, 5.978, 8.53], [1.587, 5.25, 6.733], [1.136, 9.564, 3.629], [3.997, 0.445, 3.418], [6.241, 0.287, 5.982], [9.4, 6.626, 7.583], [9.444, 1.448, 2.413], [6.823, 7.9, 3.231], [6.055, 2.78, 4.213], [0.755, 6.362, 10.207], [1.364, 2.795, 5.829], [7.048, 2.997, 1.424], [4.105, 2.876, 1.687], [5.261, 5.403, 2.973], [8.85, 4.467, 9.634], [2.72, 5.162, 3.768], [7.752, 0.255, 10.209], [3.34, 9.192, 6.164], [0.024, 1.403, 9.869], [6.401, 4.104, 7.178], [9.192, 4.779, 2.275]], "B": [[1.559, 9.969, 8.225], [8.094, 2.384, 8.372], [2.523, 5.26, 1.521], [1.583, 3.777, 9.862], [3.543, 3.665, 8.266], [9.423, 8.831, 2.675], [2.717, 8.135, 8.889], [6.496, 0.131, 3.407], [9.541, 9.31, 8.57], [2.765, 1.573, 9.322], [5.298, 3.758, 9.742], [9.355, 1.404, 6.52], [0.691, 6.89, 2.317], [0.011, 3.088, 8.137], [7.639, 7.985, 9.261], [4.124, 1.516, 5.731], [6.066, 9.523, 8.64], [1.847, 1.144, 1.77]], "N": [[0.344, 8.192, 2.695], [5.601, 10.269, 7.68], [7.762, 3.742, 8.339], [5.244, 5.122, 9.944], [2.665, 9.218, 7.912], [1.893, 4.961, 0.25], [6.536, 6.592, 4.561], [4.975, 3.267, 8.251], [6.774, 9.121, 9.736], [5.507, 2.661, 0.375], [7.943, 4.555, 0.892], [4.308, 0.165, 5.257], [0.715, 6.834, 6.786], [3.667, 4.599, 2.197], [1.933, 6.209, 2.513], [2.616, 3.001, 9.11], [9.433, 1.925, 7.929], [8.734, 8.218, 8.361], [9.56, 10.205, 3.423], [1.75, 9.085, 5.255], [8.176, 0.73, 6.044], [0.151, 3.274, 9.638], [6.992, 9.49, 4.385], [2.3, 0.311, 2.796], [0.668, 3.79, 7.182]], "O": [[3.002, 2.163, 6.083], [2.6, 2.101, 1.16], [8.142, 1.455, 1.101], [0.483, 1.081, 1.257], [4.278, 5.573, 4.555], [6.979, 1.446, 3.417], [9.832, 5.827, 9.107], [8.317, 5.856, 6.495], [4.479, 2.177, 3.303], [10.121, 6.185, 1.449], [5.447, 10.03, 2.637], [3.85, 0.86, 9.429], [6.933, 4.039, 5.39], [4.353, 7.784, 5.997], [6.287, 3.94, 2.863], [5.551, 5.737, 7.025], [8.215, 8.367, 2.253], [7.237, 1.437, 8.959], [0.123, 1.554, 5.704], [3.171, 4.951, 7.736], [9.4, 8.627, 5.555], [1.517, 0.777, 9.054], [0.298, 9.548, 7.7], [6.015, 6.722, 2.022], [3.888, 7.469, 9.0], [9.409, 10.187, 9.672], [1.855, 4.422, 5.072], [5.463, 2.102, 5.812], [7.328, 6.741, 9.583], [8.824, 5.482, 3.823], [1.585, 7.803, 9.657], [9.574, 3.128, 2.703]], "Si": [[8.617, 9.919, 4.879], [5.193, 6.526, 5.594], [7.79, 5.496, 5.031], [0.581, 8.348, 6.133]]}}, "notes_on_the_results": {"known_limit": "Over the 6 cells of amorphous Al₅₂B₃₉Si₉ oxynitride with 43% N, 8 of the 103 B atoms have only two neighbours. The learned potential's fast quench often leaves such atoms, so boron's coordination here, and the properties that depend on it, needn't be a real glass's."}, "run_times": ["melt and quench on the learned potential PET-MAD-S 1.6 (with VASP's single points, to correct its pressure), 6 runs (100 to 102 atoms): 3,435 to 3,526 s each on 4 vCPUs (Intel Xeon).", "r²SCAN+rVV10 relaxation in VASP, 6 runs (100 to 102 atoms): 202 to 524 s each on 16 vCPUs (AMD EPYC, Intel Xeon).", "r²SCAN response to a field in VASP, 4 runs (100 to 102 atoms): 673 to 1,250 s each on 16 vCPUs (AMD EPYC).", "r²SCAN+rVV10 force constants in VASP, 4 runs (100 to 102 atoms): 754 to 1,051 s each on 16 vCPUs (AMD EPYC).", "r²SCAN+rVV10 elastic constants in VASP, 6 runs (100 to 102 atoms): 733 to 951 s each on 16 vCPUs (AMD EPYC, Intel Xeon).", "HSE06 levels in VASP, 4 runs (100 to 102 atoms): 105 to 126 s each on 16 vCPUs (AMD EPYC, Intel Xeon).", "r²SCAN optical spectrum in VASP, 4 runs (100 to 102 atoms): 297 to 592 s each on 16 vCPUs (AMD EPYC, Intel Xeon)."]}